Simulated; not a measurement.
{"formula": "CsNdZnTe3", "space_group": "Cmcm", "property": "refractive index and optical absorption", "method": {"name": "r²SCAN+rVV10 by independent particles, moved to HSE06's gap, without excitons, local fields, phonons or spin–orbit coupling", "program": "our DFT code"}, "notes": ["If p, d or f levels of Te form a band edge, spin–orbit coupling mixes them, which can brighten a weak or forbidden transition, though not one that parity forbids, and can shrink the spread between polarisations. The 4f electrons of Nd are held in the core, so every transition from or to them is missing, and the real crystal can absorb light below these onsets.", "The onsets share the error of HSE06's gap. In our tests on six semiconductors with 4f electrons in the core, HSE06's gap was narrower than the measured one, mostly an edge of absorption, by 0.35 eV on average and by up to 0.6.", "The remaining notes are on the crystal's structure and ground state.", "Nd is calculated as trivalent, with its 4f electrons held in the core, so their moment and levels are left out. Its PAW file is pslibrary's, regenerated with an added f projector that was set by agreement with VASP.", "The gap in r²SCAN+rVV10 is typically 20 to 30% too narrow, by our tests.", "With spin–orbit coupling a gap in r²SCAN+rVV10 is usually too narrow, so it needn't be nearer the real one than the gap without.", "The ground state's values with spin–orbit coupling are our DFT code's without it, plus the changes that VASP finds in r²SCAN, since our DFT code can't add it with our PAW files that hold 4f electrons in the core."], "caution": "Some of these results are doubtful; see the notes after them.", "structure": {"cell": {"a": 4.471, "b": 16.694, "c": 11.918}, "sites": [["Cs", "4c", 0, 0.2574, 0.25], ["Nd", "4a", 0, 0, 0], ["Zn", "4c", 0, 0.5407, 0.25], ["Te", "4c", 0, 0.9418, 0.25], ["Te", "8f", 0, 0.3736, 0.5635]], "relaxed_in": "r²SCAN+rVV10", "starting_structure": "a measured one from the Crystallography Open Database"}, "values": {"refractive_index_at_long_wavelengths": 2.54, "electronic_permittivity": 6.47, "refractive_index_at_589_nm": 2.9, "refractive_index_at_589_nm_by_polarisation": {"along a": 3.09, "along b": 2.66, "along c": 2.93}, "birefringence_at_long_wavelengths": 0.174, "birefringence_at_589_nm": 0.427, "abbe_number": null, "onset_of_direct_absorption_at_1_per_μm_eV": 2.17, "onset_above_band_gap_eV": 0.17, "onset_of_direct_absorption_at_10_per_μm_eV": 2.69, "direct_absorption_at_589_nm_per_μm": 0.072, "efficiency_of_an_ideal_solar_cell_0.5_μm_thick_by_direct_absorption_percent": 17.1}, "ground_state": {"method": "r²SCAN+rVV10", "program": "our DFT code", "energy_above_hull_meV_per_atom": 0, "magnetic_order_without_4f_moments": "none"}, "notes_on_the_results": {"notes": ["Every transition is moved up by 0.40 eV, which makes the least direct gap 2.06 eV, as in HSE06. The band gap in HSE06 is 2.00 eV, and without phonons nothing is absorbed between the two.", "The transition across r²SCAN+rVV10's least direct gap, at Γ, is weak: its Kane energy 2|p|²/m is 0.02 eV, as a mean over polarisations (0.05 along a, 0.00 along b and 0.00 along c). The first transition at that point whose mean Kane energy is 1 eV or more lies 0.36 eV higher.", "Some polarisation reaches 1 per μm at 2.14 eV, and at 2.42 eV all of them do, a spread of 0.28 eV. By axis, it is first reached at 2.14 eV along a, 2.42 eV along b and 2.30 eV along c.", "Up to 9 eV, the mean ε₂, smoothed, has peaks of 9.2 at 3.7 eV, 8.9 at 5.2 eV and 9.3 at 6.0 eV.", "Light of 589 nm lies above the direct gap, so the index there is the real part of a complex one, which we haven't tested and which can change fast with the wavelength. The mean index rises by 0.3247 from 656 to 486 nm, for an Abbe number of 5.9, which doesn't count, since the crystal absorbs at or near those wavelengths.", "Sunlight (AM1.5G) offers 14.5 mA/cm² above the band gap of 2.00 eV, of which a film 500 nm thick on a mirror, with no reflection at its front, absorbs 11.0 by direct transitions. With only the radiative loss of a perfect absorber with that gap, a film's efficiency would be 17.1%.", "Spin–orbit coupling, which is left out, narrows the least direct gap by an estimated 0.22 eV, and may move the onsets by as much. The absorption at 589 nm could then be much stronger.", "The remaining notes are on the crystal's structure and ground state.", "The ground state's band edges weren't searched for again with spin–orbit coupling, so its gap with that may be too wide."], "on_the_method": {"known_error": "We have no test with 4f electrons held in the core, and in our tests on 54 other crystals with direct gaps over 1.2 eV, it missed the refractive index measured below the gap by 3% on average."}}, "run_times": {"this_property": ["Our DFT code, HSE06 single point with band energies (12 atoms, 24 k-points, bands at 3 k-points): 3.2 min on 16 vCPUs (AMD EPYC).", "Our DFT code, r²SCAN+rVV10 single point with independent-particle optics, 2 runs (12 atoms, 40 k-points): 53 s (1 k-point for the optics, 36 empty bands) and 11 min (86 empty bands) on 4 vCPUs (AMD EPYC).", "Together these used 1.7 vCPU-hours."]}}